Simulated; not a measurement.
{"formula": "NiTeI2", "space_group": "P2_1/m", "property": "relaxed structure and formation energy", "method": {"name": "r²SCAN+U+rVV10 (U = 2.4 eV on Ni)", "program": "dft", "known_error": "On oxides and halides with a U in our tests, it missed measured formation enthalpies by 0.03 eV per atom and volumes by 2% on average. Its competing phases and elements may have used any of our builds. Put on one zero, their energies agreed within 0.13 meV per atom in nine of ten, but about one magnetic run in fifty ended in another state."}, "notes": ["The values with spin–orbit coupling rest on a further run, with no atom moved and the spins started along c. All the others leave it out.", "The hull is built from a list of measured and predicted phases of these elements, in the same method. Most of those were relaxed by a learned potential and then loosely by DFT, which in a few left the potential's cell as it was.", "The energies of the metals with a U, and of O₂, F₂ and Cl₂, each have a shift that is fitted to measured formation enthalpies.", "A label such as I1 counts that element's sites, in the structure's order.", "Its gap is called direct or indirect in the zone of the magnetic cell, which is twice as large as the crystal's primitive cell and folds its bands.", "In our tests on five chlorides and bromides, the gap in r²SCAN with a U was up to 1.5 eV too narrow.", "r²SCAN+U+rVV10 can choose the wrong magnetic order, or give one to a crystal that really has none."], "caution": "Some of these results are doubtful; see the notes after them.", "values": {"formation_energy_eV_per_atom": -0.074, "energy_above_hull_meV_per_atom": 138, "band_gap_eV": 0.24, "gap_is_direct": false, "least_direct_gap_eV": 0.35, "density_g_per_cm3": 5.55, "volume_Å3_per_atom": 32.92, "magnetic_order": "antiferromagnetic", "kind_of_order_is_decided_in_this_method": true, "net_moment_μB_per_formula_unit": 0.0, "formation_energy_with_spin_orbit_eV_per_atom": -0.065, "band_gap_with_spin_orbit_eV": 0.25, "dimensions_of_bonding": 2, "is_polar": false, "nearest_neighbours_Å": {"Ni–Te": 2.69, "Ni–I": 2.7, "Te–I": 2.72}, "neighbours": {"Ni": "3 Te (1 at 2.69 and 2 at 2.70 Å) and 3 I (1 at 2.70 and 2 at 2.80 Å) [NiTe₃I₃ octahedron, angles 78 to 98°]", "Te": "3 Ni (1 at 2.69 and 2 at 2.70 Å) and 1 I at 2.72 Å", "I1": "1 Te at 2.72 Å", "I2": "3 Ni (1 at 2.70 and 2 at 2.80 Å)"}, "shortest_distances_of_other_pairs_Å": {"Ni–Ni": 3.85}, "lowest_mixture_of_other_formulas": [{"formula": "NiI2", "space_group": "R-3m", "share_of_atoms": 0.75, "formation_energy_eV_per_atom": -0.283, "structure_is_from": "the Materials Project"}, {"formula": "Te", "share_of_atoms": 0.25}], "energy_above_that_mixture_meV_per_atom": 138}, "structure": {"cell": {"a": 6.918, "b": 4.078, "c": 9.554, "beta": 102.26}, "sites": [["Ni", "2e", 0.2365, 0.25, 0.0022], ["Te", "2e", 0.6223, 0.25, 0.1318], ["I", "2e", 0.7324, 0.25, 0.4226], ["I", "2e", 0.8727, 0.25, 0.8286]], "relaxed_in": "r²SCAN+U+rVV10 (U = 2.4 eV on Ni)", "before_relaxation": {"source": "a guess, made by putting other elements into another crystal's structure, and relaxing or resizing it with learned potentials", "space_group": "P-1", "cell": {"a": 3.936, "b": 6.752, "c": 9.98, "alpha": 106.53, "beta": 93.66, "gamma": 91.39}, "sites": [["Ni", "2i", 0.2468, 0.2466, 0.4842], ["Te", "2i", 0.2151, 0.8653, 0.3724], ["I", "2i", 0.2855, 0.1865, 0.8852], ["I", "2i", 0.2909, 0.6268, 0.6628]]}}, "notes_on_the_results": {"notes": ["One compound that might be among its lowest competing phases, Ni₂₃Te₄₂ (from the Materials Project, space group P-1, with 65 atoms in its primitive cell), went uncalculated, so the energy above the hull may be too low.", "DFT reaches this structure both by itself and after a learned potential has taken the relaxation's first steps. No distortion of lower symmetry was looked for, except any that an order of spins or orbitals brings, so the crystal may be unstable against one.", "The crystal's relaxation began in space group P-1 with 8 atoms in the primitive cell, and ended within 0.03 Å of the higher symmetry of space group P2_1/m.", "Through its 3 I, Ni shares edges with 2 Ni, and corners with 2 Ni (Ni–I–Ni 93°). That count leaves out Te.", "The strongest bonds, judged by their lengths, form layers, and the shortest contact between those is I–I at 3.79 Å.", "The formation energy is relative to Ni's fitted energy, trigonal Te and solid I₂.", "Another structure of this formula, one built by analogy with a form of PdTeI₂, in space group P-1, is level with the crystal, and has nearly the same volume.", "Occupations of the d shells' natural orbitals, out of 1 for each spin, with U = 2.4 eV on Ni: Ni, majority 0.99 × 5 and minority 0.99 × 3, 0.35, 0.33.", "The electrons with a U may settle in several states, and this is the lowest that a search found in this cell.", "Spin–orbit coupling changes the gap by at most a third, and on average narrows the direct gaps by under a third of the least one, so the bands are taken not to be inverted by it. Its band edges weren't searched for again with spin–orbit coupling, so its gap with that may be too wide."]}, "run_times": {"relaxation_and_ground_state": ["The learned potential PET-OMat, first guess at the structure, which DFT may not use (8 atoms): 9 s on 4 vCPUs (AMD EPYC).", "r²SCAN+U+rVV10 single point, 5 runs (8 atoms): from 31 s to 2.3 min (both of those: 36 k-points, spin-polarised) on 4 vCPUs (Intel Xeon), summing to 4.5 min.", "r²SCAN+U+rVV10 single point, 28 runs (spin-polarised, light settings): from 7 s (16 atoms, 12 k-points) to 1.7 min (8 atoms, 112 k-points) on 16 vCPUs (Intel Xeon), summing to 12 min.", "r²SCAN+U+rVV10 search for the lowest filling of the orbitals, 3 runs (spin-polarised, light settings): from 1.9 min (16 atoms, 6 k-points) to 5.1 min (8 atoms, 12 k-points) on 4 vCPUs (Intel Xeon), summing to 10 min.", "r²SCAN+U+rVV10 relaxation, 11 runs (spin-polarised): from 15 s (8 atoms, 64 k-points, 2 steps) to 4.5 min (8 atoms, 150 k-points, 30 steps) on 16 vCPUs, summing to 21 min.", "r²SCAN+U+rVV10 single point with band energies, 5 runs (16 atoms, spin-polarised): from 34 s (24 k-points, bands at 13 k-points) to 1.9 min (80 k-points, bands at 85 k-points) on 16 vCPUs (Intel Xeon), summing to 5.9 min.", "r²SCAN+U+rVV10+SOC single point with band energies (16 atoms, 24 k-points, bands at 13 k-points): 1.7 min on 16 vCPUs (Intel Xeon).", "Together these used 12 vCPU-hours."]}}